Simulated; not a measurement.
{"formula": "NaBiIn4S8", "space_group": "R3m", "property": "orbital make-up of the electronic states", "method": {"name": "r²SCAN+rVV10, with Löwdin's projections of the states", "program": "our DFT code", "known_error": "In our tests on 61 crystals, our DFT code and VASP agreed within 0.05 eV on a centre and 1 point on a share nine times in ten, but another choice of orbitals often changes a share by 10 to 60% of itself, and typically moves a centre by 0.1 eV, or by 0.3 for an early metal's d and 0.7 for a metal's p."}, "notes": ["Our DFT code projects the states on free atoms' orbitals, made orthogonal by Löwdin's method, and our own script averages over energy, so counts and shares are approximate.", "A shell's centre is the mean energy of the middle 80% of its filled states, over all its element's atoms, and its marks are the means around their 10% and 90% points. Its count includes its share of the bonds, so a formally empty shell has one too.", "Energies are from the valence-band top, and states are counted down to −17 eV. A shell may have gaps between its marks, so its centre is a mean and needn't be a level. Weight in a distant band can pull a mark far out, and the centre too.", "The shares of the highest filled and the lowest empty state are means over any states that are degenerate with them. Those within 0.3 eV can differ, since a flatter band nearby can outweigh that state.", "The rest of the states lies in shells that aren't named, such as most elements' outer s, or in no orbital, as between the atoms. Most metals' empty p shells aren't projected on, so their neighbours' counts and shares take in part of that weight.", "These states are calculated without spin–orbit coupling, which would split Bi 6p and In 5p.", "The remaining notes are on the crystal's structure and ground state.", "Without spin–orbit coupling, the gap in r²SCAN+rVV10 of a compound of Pb, Bi or Po can be far wider than the real one, as it is in PbTe and Bi₂Te₃."], "structure": {"cell": {"a": 7.79, "c": 19.385}, "sites": [["Na", "3a", 0, 0, 0], ["Bi", "3a", 0, 0, 0.3645], ["In", "3a", 0, 0, 0.7493], ["In", "9b", 0.1593, 0.8407, 0.2062], ["S", "3a", 0, 0, 0.1328], ["S", "3a", 0, 0, 0.6151], ["S", "9b", 0.1608, 0.8392, 0.4642], ["S", "9b", 0.1761, 0.8239, 0.947]], "relaxed_in": "r²SCAN+rVV10", "starting_structure": "a calculated one from the Alexandria database"}, "values": {"filled_shells": {"Bi 6s": {"electrons_per_atom": 1.9, "centre_eV": -9.43, "lower_mark_eV": -13.7, "upper_mark_eV": -1.2}, "Bi 6p": {"electrons_per_atom": 2.1, "centre_eV": null, "lower_mark_eV": null, "upper_mark_eV": -1.9}, "In 5s": {"electrons_per_atom": 0.9, "centre_eV": -6.24, "lower_mark_eV": -12.8, "upper_mark_eV": -4.1}, "In 5p": {"electrons_per_atom": 1.5, "centre_eV": null, "lower_mark_eV": null, "upper_mark_eV": -1.9}, "S 3p": {"electrons_per_atom": 4.7, "centre_eV": -2.35, "lower_mark_eV": -5.0, "upper_mark_eV": -0.8}}, "shares_within_0.3_eV_of_the_valence_band_top_percent": {"S 3p": 81, "Bi 6s": 14, "Bi 6p": 2, "In 5p": 1, "the rest": 2}, "shares_within_0.3_eV_of_the_conduction_band_bottom_percent": {"In 5s": 47, "S 3p": 19, "In 5p": 12, "Bi 6s": 1, "the rest": 22}, "shares_of_the_highest_filled_state_percent": {"S 3p": 82, "Bi 6s": 14, "Bi 6p": 1, "In 5p": 1, "the rest": 2}, "shares_of_the_lowest_empty_state_percent": {"In 5s": 50, "S 3p": 14, "In 5p": 12, "Bi 6s": 1, "the rest": 23}}, "ground_state": {"method": "r²SCAN+rVV10", "program": "our DFT code", "energy_above_hull_meV_per_atom": 51, "magnetic_order": "none"}, "notes_on_the_results": {"notes": ["Part of Bi 6p lies far down, among the s bands, which pull its lower mark down to −11.9 eV, and can pull its centre too, which comes out at −4.20 eV, so neither is given as a value.", "Part of In 5p lies far down, among the s bands, which pull its lower mark down to −13.0 eV, and can pull its centre too, which comes out at −6.07 eV, so neither is given as a value."]}, "run_times": {"this_property": ["Our DFT code, r²SCAN+rVV10 single point with density of states (14 atoms, 5×5×5 k-mesh, 9×9×9 k-mesh for the density of states): 42 s on 16 vCPUs (Intel Xeon)."]}}